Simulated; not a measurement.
{"formula": "MnV3S8", "space_group": "P6_3mc", "property": "magnetic ground state among collinear orders", "method": {"name": "r²SCAN", "program": "dft", "known_error": "On metals of V to Ni other than oxides and halides in our tests, it told rightly whether a magnet has a net moment or is an antiferromagnet in 82 of 96, made strong magnets' net moments 14% too large on average, and gave moments to 13 of 22 that have no magnetic order. Its competing phases and elements may have used any of our builds. Put on one zero, their energies agreed within 0.13 meV per atom in nine of ten, but about one magnetic run in fifty ended in another state."}, "notes": ["The moments are spins alone, and a site's is that within a sphere whose radius is about 0.4 of its atom's shortest bond.", "A label such as S1 counts that element's sites, in the structure's order.", "The polarisation is averaged over about 0.1 eV.", "In our tests r²SCAN made most magnetic metals' net moments too large, a few by over half. A weak moment can be several times too large, and even a large one may not be real."], "caution": "Some of these results are doubtful; see the notes after them.", "structure": {"cell": {"a": 6.748, "c": 11.079}, "sites": [["Mn", "2b", "1/3", "2/3", 0], ["V", "6c", 0.1818, 0.8182, 0.2685], ["S", "2a", 0, 0, 0.1628], ["S", "2b", "1/3", "2/3", 0.403], ["S", "6c", 0.1694, 0.8306, 0.8732], ["S", "6c", 0.4897, 0.5103, 0.1307]], "relaxed_in": "r²SCAN", "starting_structure": "a calculated one from the Alexandria database"}, "values": {"magnetic_order": "ferromagnetic", "kind_of_order_is_decided_in_this_method": true, "net_moment_μB_per_formula_unit": 6.0, "magnetisation_T": 0.32, "site_moments_μB": {"Mn": 3.12, "V": 1.13, "S1": -0.11, "S2": -0.08, "S3": -0.19, "S4": -0.13}, "spin_polarisation_at_fermi_level_percent": 99, "whole_band_gap_of_the_insulating_spin_eV": 0.87, "list_of_orders": [{"order": "parallel spins", "energy_meV_per_magnetic_atom": 0}, {"order": "spins opposed in half of the Mn–V pairs at 3.46 Å, none of the V–V pairs at 3.68 Å and half of the Mn–V pairs at 4.24 Å", "energy_meV_per_magnetic_atom": 25}, {"order": "spins opposed in all of the Mn–V pairs at 3.46 Å, none of the V–V pairs at 3.68 Å and none of the Mn–V pairs at 4.24 Å", "energy_meV_per_magnetic_atom": 29}]}, "ground_state": {"method": "r²SCAN", "program": "dft", "energy_above_hull_meV_per_atom": 70}, "notes_on_the_results": {"notes": ["By their coarse meshes of k-points, the list's energies can be several meV off.", "This is the lowest state found from ten collinear starts. The list's distances and energies, per Mn or V atom, are from rougher runs with fewer k-points, on the structure relaxed from parallel spins. With the two compared states relaxed and with the full k-points, the best other state lies 23 meV per Mn or V atom higher. The list leaves out further states, from +29 up.", "It is a half-metal, with its gap in the minority spin.", "The ground state's bands, in r²SCAN, touch or overlap only slightly, and that functional can close a real gap."]}}